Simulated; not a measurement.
{"material": "Ag(111) on HfO₂(100) (polar orthorhombic hafnia structure)", "family": "metal films on oxides and halides", "design": {"metal": "Ag(111)", "substrate": "o-HfO2(100)"}, "interface": "Ag(111) on HfO₂(100) (polar orthorhombic hafnia structure)", "metal_structure": "fcc", "model": "A clean film on a clean face, at 0 K. It is strained to a common cell with at least six of its atoms to a layer, and never to a smaller one or a multiple of that, even where the two lattices match, so it usually meets the face at many different sites. The work of adhesion is the work to part them, or twice the metal's surface energy if that is less. The contact angle follows from it by the Young–Dupré equation.", "method": "r²SCAN+rVV10 with PAW at 450 eV, in the DFT code. The learned potential PET-MAD searched for the face's reconstruction and the film's placing, and DFT relaxed the lowest that it found, with the ceramic's lower half held and the film's outer layers rigid. There is no dipole correction. Each material's crystal and surface energy, and an insulator's band edges, were calculated once beforehand, and aren't among this design's timed runs.", "check_against_measurements": {"summary": "The work of adhesion was compared with published wetting, mostly read at second hand (Harding 1970, Ogino 1973, Li 1992, Gladkikh 2015, and others). Nearly all is of liquid drops, whose works were divided by 0.78, the median ratio of the liquids' measured tensions to the calculated surface energies. On 46 pairs, changes were 0.73 J/m² off, against 0.84 for predicting none, but changes of substrate alone were no better than predicting none, and Fe, Co and Ni on silica came out about 1 J/m² too low. So the least change is supported only for a change of metal. A single contact angle, fitted to all pairs, does better, at 0.60. Pairs that reacted in the laboratory were left out, though some are allowed here, such as Ti on MgO. The angle was not scored, and the height and the barrier are unchecked. Three pairs that were found later, on Y₂O₃ and BaTiO₃, were missed by 0.4 to 0.6 J/m², and leave those figures nearly as they are. Only 16 of the listed crystals were compared, so the rest are unchecked, as are films of Sb, Bi and compounds.", "properties": {"work of adhesion": {"bar": "missed, with an error in a change of 0.73 J/m² where at most 0.45 was allowed, and 73% of signs right where 80% were needed", "least_change_taken_as_resolved": "0.8 J/m²"}}, "failed": {"a work of adhesion's change between two substrates": "an error in a change of 0.68 J/m², against a bar of 0.45 and 0.60 for predicting no change"}}, "known_limit": "The work to part is the strained film's, while the metal's surface energy is the unstrained one. The contact angle, the cap on the work of adhesion and any interface energy therefore mix the two, and may be biased where the strain changes the film's area by over 5%, as it does in this cell. The size of that bias wasn't calculated.", "work_of_adhesion_J_per_m2": 0.69, "work_to_part_J_per_m2": 0.69, "work_to_part_before_sides_relax_J_per_m2": 0.74, "work_to_part_by_PET_MAD_J_per_m2": 0.5, "given_back_as_sides_relax_J_per_m2": {"film": 0.01, "ceramic": 0.05}, "contact_angle_degrees": 117, "metal_surface_energy_J_per_m2": 1.24, "ceramic_surface_energy_mean_of_both_faces_J_per_m2": 1.98, "first_layer_above_highest_ceramic_atom_angstrom": 2.21, "first_layer_to_nearest_ceramic_atom": {"Ag–O": {"least_angstrom": 2.31, "mean_angstrom": 2.73, "film_atoms": 10, "film_atoms_near_the_least": 5, "near_means_within_angstrom": 0.35}, "Ag–Hf": {"least_angstrom": 3.33, "mean_angstrom": 3.53, "film_atoms": 10, "film_atoms_near_the_least": 9, "near_means_within_angstrom": 0.35}}, "in_the_top_angstrom_of_a_cell_of_the_bare_face": "2 O and 1 Hf", "area_angstrom2": 75.9, "film_principal_strains": [0.0448, 0.0107], "angle_as_laid_between_film_shortest_in_plane_bond_and_face_shortest_repeat_degrees": 0.0, "k_mesh": [5, 2, 1], "electron_barrier_with_HSE06_edges_eV": 1.71, "ceramic_HSE06_gap_on_its_mesh_eV": 6.14, "barrier_range_over_the_middle_atoms_eV": 0.26, "barrier_definition": "The bulk's HSE06 conduction edge, lined up on the electrostatic potential at the slab's middle atoms, less the slab's r²SCAN+rVV10 Fermi level. The range is the span of those atoms' line-ups. That span is between single sites of a thin, relaxed slab, and isn't the mean's error. In 173 test designs the innermost atoms alone moved the mean by at most about 0.25 eV.", "bulk_HSE06_and_r2SCAN_edges_seconds_on_16_CPUs": 103, "crystals": ["HfO₂ is indexed in Pca21, with a = 5.230 Å, b = 5.018 Å, c = 5.045 Å, as DFT relaxed it. It started from the Materials Project's entry mp-685097, which PET-MAD relaxed first."], "structure_relaxed_by_PET_MAD": {"cell_angstrom": [[0.0, 5.045, 0.0], [-15.054, 0.0, 0.0], [0.0, 0.0, 30.234]], "elements": ["O", "O", "O", "O", "O", "O", "Hf", "Hf", "Hf", "Hf", "Hf", "Hf", "O", "O", "O", "O", "O", "O", "O", "O", "O", "O", "O", "O", "Hf", "Hf", "Hf", "Hf", "Hf", "Hf", "O", "O", "O", "O", "O", "O", "O", "O", "O", "O", "O", "O", "Hf", "Hf", "Hf", "Hf", "Hf", "Hf", "O", "O", "O", "O", "O", "O", "O", "O", "O", "O", "O", "O", "Hf", "Hf", "Hf", "Hf", "Hf", "Hf", "O", "O", "O", "O", "O", "O", "Ag", "Ag", "Ag", "Ag", "Ag", "Ag", "Ag", "Ag", "Ag", "Ag", "Ag", "Ag", "Ag", "Ag", "Ag", "Ag", "Ag", "Ag", "Ag", "Ag", "Ag", "Ag", "Ag", "Ag", "Ag", "Ag", "Ag", "Ag", "Ag", "Ag", "Ag", "Ag", "Ag", "Ag", "Ag", "Ag", "Ag", "Ag", "Ag", "Ag"], "positions_angstrom": [[-4.989, 1.264, 5.5], [-15.025, 1.264, 5.5], [-10.007, 1.264, 5.5], [-7.564, 3.974, 5.725], [-2.546, 3.974, 5.725], [-12.582, 3.974, 5.725], [-8.83, 2.541, 6.446], [-3.812, 2.541, 6.446], [-13.848, 2.541, 6.446], [-6.225, 0.1, 6.627], [-1.207, 0.1, 6.627], [-11.243, 0.1, 6.627], [-7.291, 1.667, 7.285], [-2.273, 1.667, 7.285], [-12.309, 1.667, 7.285], [-9.915, 3.818, 7.59], [-4.897, 3.818, 7.59], [-14.933, 3.818, 7.59], [-9.905, 1.307, 8.073], [-4.887, 1.307, 8.073], [-14.923, 1.307, 8.073], [-7.247, 4.288, 8.456], [-2.229, 4.288, 8.456], [-12.265, 4.288, 8.456], [-6.222, 2.564, 9.026], [-1.204, 2.564, 9.026], [-11.24, 2.564, 9.026], [-8.882, 0.035, 9.335], [-3.864, 0.035, 9.335], [-13.9, 0.035, 9.335], [-7.889, 1.83, 9.875], [-2.871, 1.83, 9.875], [-12.907, 1.83, 9.875], [-5.222, 3.781, 10.414], [-0.204, 3.781, 10.414], [-10.24, 3.781, 10.414], [-5.222, 1.258, 10.576], [-0.204, 1.258, 10.576], [-10.24, 1.258, 10.576], [-7.87, 4.31, 11.116], [-2.85, 4.307, 11.114], [-12.889, 4.309, 11.112], [-8.875, 2.549, 11.614], [-3.855, 2.55, 11.616], [-13.892, 2.552, 11.614], [-6.206, 0.019, 11.936], [-1.187, 0.013, 11.939], [-11.226, 0.019, 11.931], [-7.275, 1.723, 12.569], [-2.258, 1.712, 12.568], [-12.293, 1.721, 12.561], [-9.926, 3.787, 12.934], [-4.91, 3.78, 12.942], [-14.947, 3.772, 12.947], [-9.929, 1.25, 13.396], [-4.922, 1.243, 13.415], [-14.947, 1.235, 13.426], [-7.29, 4.188, 13.735], [-2.279, 4.174, 13.728], [-12.328, 4.178, 13.726], [-6.27, 2.564, 14.312], [-1.244, 2.561, 14.311], [-11.281, 2.567, 14.294], [-8.858, -0.018, 14.546], [-3.843, -0.032, 14.549], [-13.876, -0.032, 14.572], [-7.63, 1.446, 15.304], [-2.589, 1.421, 15.295], [-12.582, 1.412, 15.301], [-4.985, 3.672, 15.507], [-15.058, 3.688, 15.52], [-10.034, 3.702, 15.482], [-4.199, 8.915, 17.766], [-2.684, 6.385, 17.692], [-7.212, 8.932, 17.786], [-5.686, 6.384, 17.776], [-10.212, 8.917, 17.764], [-8.69, 6.396, 17.737], [-13.229, 8.924, 17.81], [-11.754, 6.378, 17.7], [-16.233, 8.924, 17.736], [-14.734, 6.394, 17.788], [-4.171, 5.594, 20.043], [-2.684, 8.109, 20.018], [-7.208, 5.6, 20.077], [-5.693, 8.115, 20.075], [-10.225, 5.6, 20.014], [-8.72, 8.115, 20.065], [-13.216, 5.602, 20.075], [-11.704, 8.105, 20.046], [-16.258, 5.591, 20.047], [-14.748, 8.118, 20.086], [-4.193, 7.312, 22.382], [-2.688, 4.79, 22.382], [-7.204, 7.312, 22.382], [-5.699, 4.79, 22.382], [-10.215, 7.312, 22.382], [-8.709, 4.79, 22.382], [-13.226, 7.312, 22.382], [-11.72, 4.79, 22.382], [-16.236, 7.312, 22.382], [-14.731, 4.79, 22.382], [-4.193, 8.994, 24.734], [-2.688, 6.472, 24.734], [-7.204, 8.994, 24.734], [-5.699, 6.472, 24.734], [-10.215, 8.994, 24.734], [-8.709, 6.472, 24.734], [-13.226, 8.994, 24.734], [-11.72, 6.472, 24.734], [-16.236, 8.994, 24.734], [-14.731, 6.472, 24.734]]}, "structure_relaxed_by_DFT": {"cell_angstrom": [[0.0, 5.045, 0.0], [-15.054, 0.0, 0.0], [0.0, 0.0, 30.234]], "elements": ["O", "O", "O", "O", "O", "O", "Hf", "Hf", "Hf", "Hf", "Hf", "Hf", "O", "O", "O", "O", "O", "O", "O", "O", "O", "O", "O", "O", "Hf", "Hf", "Hf", "Hf", "Hf", "Hf", "O", "O", "O", "O", "O", "O", "O", "O", "O", "O", "O", "O", "Hf", "Hf", "Hf", "Hf", "Hf", "Hf", "O", "O", "O", "O", "O", "O", "O", "O", "O", "O", "O", "O", "Hf", "Hf", "Hf", "Hf", "Hf", "Hf", "O", "O", "O", "O", "O", "O", "Ag", "Ag", "Ag", "Ag", "Ag", "Ag", "Ag", "Ag", "Ag", "Ag", "Ag", "Ag", "Ag", "Ag", "Ag", "Ag", "Ag", "Ag", "Ag", "Ag", "Ag", "Ag", "Ag", "Ag", "Ag", "Ag", "Ag", "Ag", "Ag", "Ag", "Ag", "Ag", "Ag", "Ag", "Ag", "Ag", "Ag", "Ag", "Ag", "Ag"], "positions_angstrom": [[-4.989, 1.264, 5.5], [-15.025, 1.264, 5.5], [-10.007, 1.264, 5.5], [-7.564, 3.974, 5.725], [-2.546, 3.974, 5.725], [-12.582, 3.974, 5.725], [-8.83, 2.541, 6.446], [-3.812, 2.541, 6.446], [-13.848, 2.541, 6.446], [-6.225, 0.1, 6.627], [-1.207, 0.1, 6.627], [-11.243, 0.1, 6.627], [-7.291, 1.667, 7.285], [-2.273, 1.667, 7.285], [-12.309, 1.667, 7.285], [-9.915, 3.818, 7.59], [-4.897, 3.818, 7.59], [-14.933, 3.818, 7.59], [-9.905, 1.307, 8.073], [-4.887, 1.307, 8.073], [-14.923, 1.307, 8.073], [-7.247, 4.288, 8.456], [-2.229, 4.288, 8.456], [-12.265, 4.288, 8.456], [-6.222, 2.564, 9.026], [-1.204, 2.564, 9.026], [-11.24, 2.564, 9.026], [-8.882, 0.035, 9.335], [-3.864, 0.035, 9.335], [-13.9, 0.035, 9.335], [-7.889, 1.83, 9.875], [-2.871, 1.83, 9.875], [-12.907, 1.83, 9.875], [-5.222, 3.781, 10.414], [-0.204, 3.781, 10.414], [-10.24, 3.781, 10.414], [-5.222, 1.258, 10.576], [-0.204, 1.258, 10.576], [-10.24, 1.258, 10.576], [-7.877, 4.329, 11.096], [-2.856, 4.325, 11.097], [-12.9, 4.332, 11.099], [-8.886, 2.553, 11.648], [-3.86, 2.55, 11.65], [-13.904, 2.553, 11.65], [-6.219, 0.03, 11.957], [-1.195, 0.019, 11.968], [-11.244, 0.038, 11.96], [-7.234, 1.779, 12.515], [-2.211, 1.765, 12.515], [-12.244, 1.794, 12.508], [-9.918, 3.82, 12.908], [-4.899, 3.807, 12.917], [-14.944, 3.782, 12.927], [-9.899, 1.272, 13.387], [-4.891, 1.259, 13.395], [-14.916, 1.235, 13.426], [-7.29, 4.229, 13.724], [-2.283, 4.209, 13.722], [-12.33, 4.236, 13.731], [-6.241, 2.599, 14.311], [-1.216, 2.589, 14.315], [-11.253, 2.617, 14.295], [-8.835, 0.025, 14.594], [-3.829, 0.003, 14.594], [-13.856, 0.015, 14.665], [-7.605, 1.512, 15.249], [-2.584, 1.482, 15.234], [-12.562, 1.49, 15.249], [-4.981, 3.676, 15.47], [-15.047, 3.673, 15.496], [-10.002, 3.703, 15.445], [-4.173, 8.934, 17.714], [-2.69, 6.382, 17.661], [-7.214, 8.938, 17.756], [-5.68, 6.382, 17.718], [-10.212, 8.936, 17.74], [-8.705, 6.386, 17.669], [-13.217, 8.943, 17.725], [-11.734, 6.384, 17.662], [-16.239, 8.932, 17.695], [-14.72, 6.373, 17.69], [-4.172, 5.598, 19.984], [-2.67, 8.114, 19.964], [-7.2, 5.608, 20.008], [-5.689, 8.112, 20.003], [-10.215, 5.611, 19.968], [-8.709, 8.111, 20.003], [-13.22, 5.6, 20.0], [-11.718, 8.108, 19.98], [-16.234, 5.601, 19.983], [-14.731, 8.106, 20.0], [-4.19, 7.316, 22.288], [-2.685, 4.793, 22.288], [-7.201, 7.316, 22.288], [-5.696, 4.793, 22.288], [-10.212, 7.316, 22.288], [-8.706, 4.793, 22.288], [-13.223, 7.316, 22.288], [-11.717, 4.793, 22.288], [-16.233, 7.316, 22.288], [-14.728, 4.793, 22.288], [-4.19, 8.997, 24.641], [-2.685, 6.475, 24.641], [-7.201, 8.997, 24.641], [-5.696, 6.475, 24.641], [-10.212, 8.997, 24.641], [-8.706, 6.475, 24.641], [-13.223, 8.997, 24.641], [-11.717, 6.475, 24.641], [-16.233, 8.997, 24.641], [-14.728, 6.475, 24.641]]}, "run_times": ["search of a film's placings with PET-MAD (112 atoms): 67 s on 16 vCPUs (AMD EPYC).", "r²SCAN+rVV10 relaxation of a slab, 5 runs (40 to 112 atoms): 56 to 547 s each on 16 vCPUs (AMD EPYC, Intel Xeon).", "r²SCAN+rVV10 levels of a slab (112 atoms): 131 s on 16 vCPUs (AMD EPYC)."]}